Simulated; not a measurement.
{"formula": "Ag2HgSnTe3S", "space_group": "Cm", "property": "point defect", "of": {"defect": "F on Te's site", "site": ["Te", "2a", 0.6351, 0, 0.1879]}, "method": {"name": "r²SCAN+rVV10 supercell at one k-point, searched from several starting structures in PBEsol, corrected for its size, and set against HSE06's band edges", "program": "VASP 6.6.1, with our DFT code for the band edges and the permittivity, and pydefect 0.10.1 for the correction"}, "notes": ["F₂ is taken as no richer than at 1000 K and 1 bar, and all else is at 0 K.", "Only the nearest neighbours are listed, so longer bonds may be left out.", "The remaining notes are on the crystal's structure and ground state.", "The ground state's two gaps alone don't show whether spin–orbit coupling has inverted the bands.", "r²SCAN+rVV10 puts Cu's and Ag's filled d levels too high, so such a compound's gap is typically 0.6 to 1.1 eV too narrow, and can close."], "caution": "Some of these results are doubtful; see the notes after them.", "structure": {"cell": {"a": 8.739, "b": 8.94, "c": 7.628, "beta": 124.69}, "sites": [["Ag", "4b", 0, 0.219, 0], ["Hg", "2a", 0.5279, 0, 0.4713], ["Sn", "2a", 0.0243, 0, 0.4622], ["Te", "2a", 0.6351, 0, 0.1879], ["Te", "4b", 0.1214, 0.2446, 0.7298], ["S", "2a", 0.1451, 0, 0.2423]], "relaxed_in": "r²SCAN+rVV10", "starting_structure": "a calculated one from the Open Quantum Materials Database"}, "values": {"host_band_gap_eV": 0.55, "stable_charges": [1, 0], "transition_levels": [{"charges": "+1/0", "above_valence_band_eV": 0.55, "below_conduction_band_eV": 0.01, "kind": "shallow donor"}], "formation_energy_with_fermi_level_at_valence_band_top_eV": {"+1": 0.92, "0": 1.47, "-1": 2.25}, "formation_energy_with_fermi_level_in_mid_gap_eV": 1.2, "growth_for_these_energies": {"favours_the_defect": "most", "chemical_potentials_from_elements_at_0_K_eV": {"F": -3.33, "Te": 0.0}, "in_equilibrium_with": ["the phases into which the crystal would decompose, in its place", "elemental Te", "solid Ag₂Te from the Materials Project", "solid AgSnTe₂ (structure by analogy)", "solid Sn₃F₈ from the Materials Project"]}}, "ground_state": {"method": "r²SCAN+rVV10", "program": "our DFT code", "energy_above_hull_meV_per_atom": 46, "magnetic_order": "none"}, "notes_on_the_results": {"notes": ["Charges from +1 to −1 were calculated, in a supercell of 48 atoms whose images lie 11.8 Å apart. There, at one mean-value k-point, away from Γ, VASP relaxed twelve defect structures with PBEsol, and then, with r²SCAN+rVV10, the best at each charge that the defect held. A relaxation stops, often at its first step in the second functional, once it is predicted to gain under 4 meV more in the first or 8 meV in the second, and that gain is counted. One that runs out of steps may have up to 50 meV left. The size correction (after Kumagai and Oba) uses a static permittivity of 12.9 to 16.4 by axis, from our DFT code's perturbation theory with r²SCAN. That functional gives this crystal a direct gap of only 0.28 eV, so the permittivity is a rough one, from a coarse k-mesh that avoids the points of high symmetry. Of two sites it is on the one that is lowest at a charge of +1, by 0.05 eV in PBEsol. Its other charges were started only there, and on another site its levels may differ.", "Aligned by the mean electrostatic potential, HSE06's valence-band top lies 0.27 eV below r²SCAN+rVV10's, and its conduction-band bottom 0.07 eV above r²SCAN+rVV10's, whose gap is 0.21 eV with the supercell's settings. These values leave out spin–orbit coupling, which narrows the ground state's gap by 0.10 eV. Unless it is said below, a deep level stays put while those edges move, so its depth changes by that edge's shift.", "The level (+1/0) is shallow: no deeper state of its electron was found by a search that began in PBEsol, and a hydrogen-like model with a calculated band mass of 0.12 free-electron masses binds it by under 0.01 eV. No negative state was found to be stable in the gap (though the crossing (+1/−1) lies only 0.11 eV inside the conduction band).", "At a charge of +1, it has 1 Sn at 1.96 Å, where Te had 2 Ag at 2.80 Å, 1 Hg at 2.80 Å and 1 Sn at 2.80 Å (of which 2 Ag are now 3.75 to 3.92 Å away and 1 Hg is now 4.28 Å away), and lies 1.1 Å off the site, and one Hg atom has moved 0.8 Å away from the defect's site.", "At a charge of −1 it or the atoms near it can rearrange, but the best such structure that was found misses being stable by 0.23 eV where it comes nearest: it has 1 Sn at 2.16 Å and 1 Hg at 2.40 Å, where Te had 2 Ag at 2.80 Å, 1 Hg at 2.80 Å and 1 Sn at 2.80 Å (of which 2 Ag are now 3.72 to 4.25 Å away), and lies 1.3 Å off the site, and one Sn atom has moved 1.0 Å towards the defect's site.", "These energies put the crystal 46 meV per atom above its competing phases of other formulas, so it is taken as level with them, which narrows the chemical potentials' range or fixes them."], "on_the_method": {"known_error": "Twenty donors' levels were 0.15 eV from measured ones on average, but the seven deeper than 0.1 eV were 0.4 off and the worst 1.4; formation energies were 0.5 eV off for Schottky and Frenkel pairs, nearly all in halides, and a like calculation of neutral oxygen vacancies was 0.8 eV off."}}, "run_times": {"this_property": ["Our DFT code, r²SCAN single point, 2 runs (8 atoms): 10 s (36 k-points) and 34 s (144 k-points) on 4 vCPUs (Intel Xeon).", "Our DFT code, r²SCAN single point with band energies (8 atoms, 100 k-points, bands at 147 k-points): 38 s on 16 vCPUs (Intel Xeon).", "Our DFT code, r²SCAN single point with band energies, 3 runs (8 atoms, 100 k-points): from 17 s (bands at 15 k-points) to 20 s (bands at 20 k-points) on 4 vCPUs, summing to 56 s.", "Our DFT code, HSE06 single point with band energies, 2 runs (8 atoms, 75 k-points): 3.3 min (bands at 5 k-points) and 3.8 min (bands at 4 k-points) on 16 vCPUs (AMD EPYC).", "Our DFT code, HSE06 single point (8 atoms, 75 k-points): 2.4 min on 16 vCPUs (AMD EPYC).", "Our DFT code, r²SCAN single point with band energies (8 atoms, 75 k-points, bands at 4 k-points): 21 s on 4 vCPUs (AMD EPYC).", "Our DFT code, r²SCAN DFPT permittivity and Born charges with their ground state (8 atoms, 32 k-points): 2.2 min on 16 vCPUs (AMD EPYC).", "Our DFT code, r²SCAN DFPT Γ-point phonons with their ground state (8 atoms, 32 k-points): 12 min on 16 vCPUs (AMD EPYC).", "pydefect, finite-size charge corrections, 11 runs: 2 s each on 4 vCPUs (Intel Xeon), summing to 22 s.", "Its runs, timed or not, include those on the perfect crystal, and any on an element, but not those behind its hull of competing phases."]}}